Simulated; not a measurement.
{"formula": "Li2MnS3", "space_group": "C2/m", "property": "magnetocrystalline anisotropy and orbital moments", "method": {"name": "r²SCAN with spin–orbit coupling, in the projected form, by second variation", "program": "dft", "known_error": "On insulators with first-row d³ or high-spin d⁵ ions in our tests, it missed the measured anisotropy by up to 0.35 meV per magnetic atom. On eight of those in the DFT code, second variation missed by up to 0.13 meV, which was half of that crystal's measured value, and gave the wrong sign for one with a tiny anisotropy. r²SCAN has no unique form for spins that can tilt. On 60 random magnets with small cells, in the DFT code but with older PAW data and coarser k-meshes, the spin–orbit part in its multicollinear form, which we trust less, differed from the projected form's by a median of 21%, and had the other sign for 6. In the projected form, second variation came within 10% of self-consistent runs for 56 of the 58 of those that had both."}, "notes": ["These values belong to the calculated collinear order, which may well not be the real one, and another order would have others.", "The anisotropy is for 0 K, and includes the dipolar energy. We haven't tested the orbital moments against measurements.", "The remaining notes are on the crystal's structure and ground state.", "r²SCAN can choose the wrong magnetic order, or give one to a crystal that really has none."], "caution": "Some of these results are doubtful; see the notes after them.", "structure": {"cell": {"a": 6.092, "b": 10.538, "c": 6.27, "beta": 109.09}, "sites": [["Li", "2a", 0, 0, 0], ["Li", "2d", 0, 0.5, 0.5], ["Li", "4g", 0, 0.3377, 0], ["Mn", "4h", 0, 0.1672, 0.5], ["S", "4i", 0.2129, 0, 0.7271], ["S", "8j", 0.2435, 0.1819, 0.277]], "relaxed_in": "r²SCAN", "starting_structure": "a calculated one, made by putting other elements into a structure from the Materials Project or the Crystallography Open Database and relaxing it with the learned potential PET-OMat"}, "values": {"anisotropy_constant_MJ_per_m3": 0.0049, "anisotropy_energy_meV_per_magnetic_atom": 0.0029, "easy_axis": "b", "hard_axis": "[1 0 0.19]", "direction_is_clear_of_the_known_error": false, "orbital_moments_μB": {"spins along b": {"Mn": 0.001}, "spins along [0.15 0 1]": {"Mn": 0.002}}}, "ground_state": {"method": "r²SCAN", "program": "dft", "energy_above_hull_meV_per_atom": 7, "magnetic_order": "antiferromagnetic"}, "notes_on_the_results": {"notes": ["In the calculated order, spins are opposed in all of the Mn–Mn pairs at 3.51 Å. The real crystal's pattern can be another.", "Spin–orbit coupling is added to the collinear state by second variation. In r²SCAN the spin moments within atomic spheres are Mn ±2.98 μB. Without spin–orbit coupling, and on a rough k-mesh, the gap is about 0.9 eV.", "The easiest direction comes out as b. Spins along [0.15 0 1] cost 0.0029 meV per magnetic atom more, and along [1 0 0.19], the hardest, 0.0113. The barrier between the first two is K = 0.0049 MJ/m³, to within about 0.0374 from the k-points and their smearing. K is too near its error, so which direction is easier isn't settled.", "In meV per magnetic atom, the energy along [0.15 0 1] less that along b is made of +0.0237 from spin–orbit coupling in second variation and −0.0208 from the dipolar fields between the atoms (without a sample's shape). Half the change in each element's spin–orbit energy is Li +0.0000, Mn +0.0192, S +0.0037. That splits what two elements cause together equally between them, and would add up to the first part if second order were exact.", "Orbital moments are means over a site's atoms, projected on orthogonalised (Löwdin) atomic orbitals, in second variation, and positive where parallel to the atom's spin.", "The dipolar part is summed over the spin density of the run without spin–orbit coupling. It leaves out each atom's field on itself, taking an atom to be all the points that lie nearest to it. With touching spheres as the atoms, it would be −0.0212 meV per magnetic atom, in place of −0.0208.", "In its projected form, r²SCAN sees the spin density only along the direction that is being tested, so a tilt of the spins away from that direction has no exchange field.", "The finest k-mesh has 672 points, with a smearing of 0.05 eV. The directions are compared by their free energies at that smearing. The PAW data and the cutoff, of 528 eV, are the defaults of the DFT code.", "The remaining notes are on the crystal's structure and ground state.", "Without a U, the gap in r²SCAN of a compound with moments on an open d shell can be several times too narrow."]}, "run_times": {"this_property": ["r²SCAN single point (12 atoms, 84 k-points, spin-polarised): 14 s on 4 vCPUs (Intel Xeon).", "NumPy and SciPy, dipolar sum over the spin density: 5 s on 4 vCPUs (Intel Xeon).", "r²SCAN single point with force-theorem magnetic anisotropy, continued from the converged state (12 atoms, 84 k-points, 672-point k-mesh for the non-self-consistent bands, spin-polarised): 2.0 min on 4 vCPUs (Intel Xeon).", "Together these used 9.2 vCPU-minutes."]}}